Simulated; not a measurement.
{"title": "The binding of Al–Al pairs in Ru", "host": {"structure": "hexagonal close-packed", "space_group": "P6_3/mmc (194)", "sites_in_the_supercell": 96, "its_shortest_side_Å": 10.8}, "method": "Plane-wave PAW DFT in VASP 6.6.1, at 0 K and with no zero-point energy, in one periodic supercell of the ideal crystal. The learned potential PET-MAD proposed starts, and r²SCAN relaxed them. PBEsol and RPBE are single points on those structures, scaled to each one's own volume, and might themselves prefer others. All three share r²SCAN's corrections for a denser k-mesh and for elastic images. Relaxations were at a fixed lattice, at 420 eV on a 3×3×2 shifted mesh. The pairs' began shaken, and any symmetry that they nearly ended with was then made exact. The guests' values are from final single points at 500 eV, on a 4×4×4 shifted mesh, with Gaussian smearing of 0.2 eV extrapolated to none. The denser mesh is 6×6×6 shifted, with r²SCAN's density held, so VASP warns of its stress and forces, which aren't used. The ratios of the host's axes are r²SCAN's in our DFT code, another code. The potential relaxed 20 placings of the pair, and r²SCAN 5 of those: the nearest few, and the potential's lowest. So a lower form, or a bound one further apart, can have been missed. No run with a guest had spin.", "definitions": "A binding energy is the total energy of the two lone guests' cells, less that of the pair's cell and the perfect one, so it's positive where they attract. It's corrected for each cell's elastic energy with its periodic images, by point dipoles in an anisotropic continuum, from r²SCAN's stresses and stiffness in all three methods. Each guest is on the site that r²SCAN found lowest for it alone, of those listed as tried, and may shift in a pair. Only the lowest place of each sort is given, and another, such as a second kind of void, can lie within 0.03 eV. The host lacks only the atoms that the guests replace. No further vacancy, antisite or third guest takes part, and nothing precipitates, though any of those may lie far lower. Spins are collinear, with no spin–orbit coupling. A relaxation volume is that by which the free crystal would swell, and a moment is that in the atom's own sphere. A guest's neighbours are the host's atoms up to 0.35 Å beyond its nearest. A lone guest's offset of under 0.1 Å from its site may only be left from a shaken start.", "lab_check": "Pairs of two substitutional guests narrowly missed one of our marks against measurements. For five first-neighbour pairs of In in Cu and Ag, measured by perturbed angular correlation (tabulated by Baumvol et al., Phys. Rev. B 22, 5115), r²SCAN's mean error is 0.032 eV, or 29% of their mean binding, where the mark was 30%. But its mean error in their differences is 78% of the mean difference, where the mark was 70%. The sign is right in those five, and in five of six others of In in Ag (measured by Sternik and Królas). The sixth, In–Mn, attracts in the lab, while r²SCAN finds next to no binding. No other host, and no non-metal guest, was checked.", "known_errors": "The cell's size is probably the largest error. Going from 108 to 256 atoms moved r²SCAN's binding energy of the closest pair by 0.004 eV (2%) for Al–Al in Cu and 0.005 (10%) for Cu–Cu in Al, but by 0.08 (48%) for Ti–O in Al, whose greatest fell by 0.06 (60%). So one of under about 0.1 eV may be the cell's, even where the methods agree. Relaxing at the coarser settings can leave 0.02 eV, which is 20% of a weak binding of 0.1 eV. In five cases, denser meshes moved r²SCAN's by up to 0.024 eV (at most 14% of a case's largest), and the other two methods', with the shared correction, by up to 0.04 (at most 42%). In two, a higher cutoff with harder datasets moved them by up to 0.008 eV (5%). Those tests moved a lone guest's relaxation volume by up to 1.3 Å³ (20%). A harder search with the same potential, from another seed, found no lower pair in 6 of 6 cases. All these tests were in Al or Cu, but for one of the self-consistent mesh in Mo. Halving the smearing moves a binding energy by 0.005 eV on average (5% of a weak one), and by up to 0.025. No second code has repeated these values.", "host's_volume_per_atom_Å³": {"r²SCAN": 13.56, "PBEsol": 13.33, "RPBE": 13.97}, "lone_guests_in_r²SCAN": {"Al": {"site": "in place of Ru", "neighbours_Å": "6 Ru at 2.67, 6 Ru at 2.73", "off_its_site_Å": 0.0, "Bader_charge": 2.0, "relaxation_volume_Å³": 0.6, "principal_elastic_dipoles_eV": [0.2, 0.2, 3.9]}}, "pairs": [{"distance_Å": 2.74, "binding_energy_eV": {"r²SCAN": 0.079, "PBEsol": 0.09, "RPBE": 0.056}, "of_which_the_corrections_eV": {"for_images": 0.003, "to_the_densest_mesh": -0.038}, "r²SCAN": {"their_sites'_distance_Å": 2.65, "shared_neighbours": 4, "change_in_relaxation_volume_Å³": -0.1, "host's_largest_move_Å": 0.04, "first Al": {"neighbours_Å": "2 Ru at 2.64, 3 Ru at 2.67, 2 Ru at 2.70, 2 Ru at 2.73, 2 Ru at 2.74", "off_its_site_Å": 0.05, "Bader_charge": 1.96}, "second Al": {"neighbours_Å": "2 Ru at 2.64, 3 Ru at 2.67, 2 Ru at 2.70, 2 Ru at 2.73, 2 Ru at 2.74", "off_its_site_Å": 0.05, "Bader_charge": 1.96}}}, {"distance_Å": 2.79, "binding_energy_eV": {"r²SCAN": -0.047, "PBEsol": -0.03, "RPBE": -0.054}, "of_which_the_corrections_eV": {"for_images": 0.001, "to_the_densest_mesh": -0.03}, "r²SCAN": {"their_sites'_distance_Å": 2.71, "shared_neighbours": 4, "change_in_relaxation_volume_Å³": 0.1, "host's_largest_move_Å": 0.04, "first Al": {"neighbours_Å": "2 Ru at 2.65, 2 Ru at 2.67, 2 Ru at 2.69, 1 Ru at 2.70, 1 Ru at 2.71, 2 Ru at 2.72, 1 Ru at 2.77", "off_its_site_Å": 0.04, "Bader_charge": 1.95}, "second Al": {"neighbours_Å": "2 Ru at 2.65, 2 Ru at 2.67, 2 Ru at 2.69, 1 Ru at 2.70, 1 Ru at 2.71, 2 Ru at 2.72, 1 Ru at 2.77", "off_its_site_Å": 0.04, "Bader_charge": 1.95}}}, {"distance_Å": 3.77, "binding_energy_eV": {"r²SCAN": -0.007, "PBEsol": -0.009, "RPBE": -0.008}, "of_which_the_corrections_eV": {"for_images": 0.001, "to_the_densest_mesh": -0.017}, "r²SCAN": {"their_sites'_distance_Å": 3.79, "shared_neighbours": 4, "change_in_relaxation_volume_Å³": 0.0, "host's_largest_move_Å": 0.04, "first Al": {"neighbours_Å": "5 Ru at 2.66, 1 Ru at 2.67, 6 Ru at 2.73", "off_its_site_Å": 0.01, "Bader_charge": 2.0}, "second Al": {"neighbours_Å": "5 Ru at 2.66, 1 Ru at 2.67, 6 Ru at 2.73", "off_its_site_Å": 0.01, "Bader_charge": 2.0}}}, {"distance_Å": 4.36, "binding_energy_eV": {"r²SCAN": -0.36, "PBEsol": -0.357, "RPBE": -0.328}, "of_which_the_corrections_eV": {"for_images": 0.003, "to_the_densest_mesh": -0.015}, "r²SCAN": {"their_sites'_distance_Å": 4.27, "shared_neighbours": 3, "change_in_relaxation_volume_Å³": 0.1, "host's_largest_move_Å": 0.03, "first Al": {"neighbours_Å": "3 Ru at 2.64, 3 Ru at 2.67, 6 Ru at 2.73", "off_its_site_Å": 0.05, "Bader_charge": 1.99}, "second Al": {"neighbours_Å": "3 Ru at 2.64, 3 Ru at 2.67, 6 Ru at 2.73", "off_its_site_Å": 0.05, "Bader_charge": 1.99}}}, {"distance_Å": 5.05, "binding_energy_eV": {"r²SCAN": 0.098, "PBEsol": 0.099, "RPBE": 0.085}, "of_which_the_corrections_eV": {"for_images": 0.001, "to_the_densest_mesh": -0.017}, "r²SCAN": {"their_sites'_distance_Å": 5.06, "shared_neighbours": 1, "change_in_relaxation_volume_Å³": -0.1, "host's_largest_move_Å": 0.03, "first Al": {"neighbours_Å": "1 Ru at 2.64, 1 Ru at 2.66, 3 Ru at 2.67, 1 Ru at 2.68, 2 Ru at 2.72, 4 Ru at 2.73", "off_its_site_Å": 0.0, "Bader_charge": 2.0}, "second Al": {"neighbours_Å": "1 Ru at 2.64, 1 Ru at 2.66, 3 Ru at 2.67, 1 Ru at 2.68, 2 Ru at 2.72, 4 Ru at 2.73", "off_its_site_Å": 0.0, "Bader_charge": 2.0}}}], "greatest_binding_energy_of_these_eV": {"r²SCAN": 0.098, "PBEsol": 0.099, "RPBE": 0.085}, "the_methods'_agreement": {"the_closest_form": "attracts in r²SCAN, PBEsol and RPBE", "each_method's_lowest_form": "attracts in r²SCAN, PBEsol and RPBE", "methods_that_prefer_another_form_than_r²SCAN's_by_over_0.02_eV": "none"}, "pairing_constant": {"about": "The number of pairs over the product of the lone guests' numbers, all three counted per host atom, in a dilute solution at equilibrium. It's summed over the listed forms that bind, each by its number of orientations, and has no vibrational or magnetic entropy, so it's good only to an order of magnitude at best. It's less sure where a lone guest rattles on its site, as F does in Cu, whose 24 orientations could as well count as one. The guests may not move fast enough to reach it.", "log10_at_100_°C": {"r²SCAN": 2.2, "PBEsol": 2.3, "RPBE": 2.0}, "log10_at_400_°C": {"r²SCAN": 1.6, "PBEsol": 1.7, "RPBE": 1.5}}, "atoms_near_r²SCAN's_lowest_pair_Å": "Al 0.00 0.00 0.00; Al -1.35 -2.34 4.26; Ru -1.36 -0.78 2.13; Ru 1.36 -0.78 2.15; Ru 0.00 -3.13 2.11; Ru 0.00 1.57 -2.16; Ru -2.71 -3.13 6.42; Ru -1.35 -0.78 6.42; Ru -1.35 -0.79 -2.16; Ru 0.01 1.57 2.16; Ru -2.71 -3.13 2.11; Ru 1.35 -0.79 -2.17; Ru 0.01 -3.12 6.43; Ru -2.72 0.01 0.00; Ru -2.72 0.01 4.27; Ru 0.02 0.01 4.26; Ru -1.37 2.36 0.00; Ru 1.36 -2.36 0.00; Ru 1.37 -2.34 4.27; Ru -4.08 -2.34 4.26; Ru -1.35 -2.37 0.01; Ru 1.37 2.36 -0.01; Ru -2.71 -4.71 4.27; Ru 2.73 0.01 -0.01; Ru 0.01 -4.71 4.27", "doubts": ["Some of these results are doubtful; see the notes after them."], "notes_on_the_results": {"doubts": ["r²SCAN's binding energy is still +0.10 eV in the farthest form, so further shells, and the guests' periodic images, may matter too.", "At 2.79 Å, the correction to the densest mesh is over half the size of r²SCAN's binding energy, and a denser one could change it again. The methods share that correction, so their agreement doesn't test it."]}, "run_times": ["a reference's energy against its size, by r²SCAN in VASP (2 atoms): 155 s on 32 vCPUs (AMD EPYC).", "a reference's energy against its size, by PBEsol in VASP (2 atoms): 89 s on 32 vCPUs (AMD EPYC).", "a reference's energy against its size, by RPBE in VASP (2 atoms): 108 s on 32 vCPUs (AMD EPYC).", "a relaxation by r²SCAN at the quick settings, in VASP, 7 runs (96 atoms): 1,445 to 5,531 s each on 32 vCPUs (AMD EPYC, Intel Xeon).", "the strained host, for its stiffness, by r²SCAN in VASP, 6 runs (2 atoms): 556 to 1,048 s each on 32 vCPUs (AMD EPYC).", "tests of the perfect cell for a distortion and a moment, by r²SCAN in VASP (96 atoms): 9,716 s on 32 vCPUs (AMD EPYC).", "a single point by r²SCAN at the final settings, and on a denser mesh with its density held, in VASP, 7 runs (96 atoms): 3,997 to 14,557 s each on 32 vCPUs (AMD EPYC, Intel Xeon).", "a search with the learned potential PET-MAD, 2 runs: 35 to 65 s each on 8 vCPUs (AMD EPYC).", "a single point by PBEsol at the final settings, in VASP, 7 runs (96 atoms): 813 to 2,346 s each on 32 vCPUs (AMD EPYC, Intel Xeon).", "a single point by RPBE at the final settings, in VASP, 7 runs (96 atoms): 623 to 2,954 s each on 32 vCPUs (AMD EPYC, Intel Xeon)."]}